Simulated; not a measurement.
{"formula": "CsRb2Te2", "space_group": "Cmcm", "property": "orbital make-up of the electronic states", "method": {"name": "r²SCAN+rVV10, with Löwdin's projections of the states", "program": "our DFT code", "known_error": "In our tests on 61 crystals, our DFT code and VASP agreed within 0.05 eV on a centre and 1 point on a share nine times in ten, but another choice of orbitals often changes a share by 10 to 60% of itself, and typically moves a centre by 0.1 eV, or by 0.3 for an early metal's d and 0.7 for a metal's p."}, "notes": ["Our DFT code projects the states on free atoms' orbitals, made orthogonal by Löwdin's method, and our own script averages over energy, so counts and shares are approximate.", "A shell's centre is the mean energy of the middle 80% of its filled states, over all its element's atoms, and its marks are the means around their 10% and 90% points. Its count includes its share of the bonds, so a formally empty shell has one too.", "Energies are from the Fermi level, and states are counted down to −17 eV. A shell may have gaps between its marks, so its centre is a mean and needn't be a level. Weight in a distant band can pull a mark far out, and the centre too.", "Densities of states are of both spins, and are converged to about 5%, except beside narrow peaks and in dips. Those at the Fermi level are averaged over about 0.1 eV, so beside a steep edge they take in its tail.", "The empty d shells of Cs and Rb aren't projected on, though those of Ca, Sr and Ba are. So the other atoms' figures take in part of that weight, and can read up to about a fifth higher than they would beside one of those three.", "The rest of the states lies in shells that aren't named, such as most elements' outer s, or in no orbital, as between the atoms. Most metals' empty p shells aren't projected on, so their neighbours' counts and shares take in part of that weight.", "These states are calculated without spin–orbit coupling, which would split Cs 5p, Rb 4p and Te 5p."], "caution": "The crystal's structure or ground state is in some doubt; see the notes after the results.", "values": {"filled_shells": {"Cs 5p": {"electrons_per_atom": 6.0, "centre_eV": -10.28, "lower_mark_eV": -10.6, "upper_mark_eV": -10.0}, "Rb 4p": {"electrons_per_atom": 6.0, "centre_eV": -12.65, "lower_mark_eV": -13.0, "upper_mark_eV": -12.4}, "Te 5s": {"electrons_per_atom": 1.9, "centre_eV": -10.69, "lower_mark_eV": -12.3, "upper_mark_eV": -9.6}, "Te 5p": {"electrons_per_atom": 5.0, "centre_eV": -2.18, "lower_mark_eV": -3.7, "upper_mark_eV": -1.5}}, "states_at_the_fermi_level_per_eV_per_atom": 0.071, "mean_states_per_eV_per_atom_in_ranges_from_the_fermi_level": {"−1.5 to 0 eV": 0.12, "−0.3 to 0 eV": 0.045, "0 to 0.3 eV": 0.05, "0 to 1.5 eV": 0.14}, "shares_at_the_fermi_level_percent": {"Te 5p": 86, "Te 5s": 8, "the rest": 7}, "states_at_the_fermi_level_per_eV_per_atom_of_its_element": {"Te 5s": 0.013, "Te 5p": 0.15}}, "structure": {"cell": {"a": 5.527, "b": 30.32, "c": 5.757}, "sites": [["Cs", "4c", 0, 0.1404, 0.25], ["Rb", "4c", 0, 0.4439, 0.25], ["Rb", "4c", 0, 0.7485, 0.25], ["Te", "4c", 0, 0.016, 0.25], ["Te", "4c", 0, 0.3238, 0.25]], "relaxed_in": "r²SCAN+rVV10", "starting_structure": "a calculated one from the Alexandria database"}, "ground_state": {"method": "r²SCAN+rVV10", "program": "our DFT code", "energy_above_hull_meV_per_atom": 75, "magnetic_order": "none"}, "notes_on_the_results": {"notes": ["Within 1.5 eV of the Fermi level the density of states, per eV and atom and averaged over about 0.1 eV, is highest (0.39) at the lower end of that range. Within 1.5 eV of the Fermi level it is lowest (0.044) at −0.35 eV.", "The remaining notes are on the crystal's structure and ground state.", "The crystal's relaxation began in space group P2_1/m with 10 atoms in the primitive cell, and ended within 0.03 Å of the higher symmetry of space group Cmcm.", "The ground state's bands, in r²SCAN+rVV10, touch or overlap only slightly, and that functional can close a real gap."]}, "run_times": {"this_property": ["Our DFT code, r²SCAN+rVV10 single point with density of states (10 atoms, 126 k-points, 720-point k-mesh for the density of states): 86 s on 16 vCPUs (Intel Xeon)."]}}